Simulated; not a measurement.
{"formula": "Sb2S3", "space_group": "C2/m", "property": "lattice thermal conductivity", "of": {"temperature_K": 300}, "method": {"name": "the phonons' Boltzmann equation with three-phonon, four-phonon and isotope scattering, and wave-like tunnelling between branches, on forces from r²SCAN+rVV10", "program": "The DFT code, phono3py 4.13 and FourPhonon 1.3, with our own scripts for the force constants", "known_error": "In our test of r²SCAN+rVV10 near 300 K on 14 crystals of layers or chains, and none of molecules, it was typically a factor of 1.4 from the measured value, and mostly too high."}, "notes": ["The conductivity is a mean over directions, for the perfect lattice as it is at 0 K, whether or not that survives to this temperature.", "The force constants were fitted to the forces in 142 randomly displaced supercells, with Born charges found by perturbation theory with r²SCAN.", "Across weak bonds the value is the least sure: in three layered crystals, other random supercells moved it by 11 to 24%, and the ratio of the best direction to the worst by up to 37%.", "The strongest bonds set the cubic forces' share, which says little of a loosely held atom.", "The carriers' medians are weighted by the heat that each mode carries, and that of the free path needn't be the product of the other two. These medians follow whichever modes still carry the heat, so more scattering can raise them.", "The carriers' speed along a direction is only its part that way, and the figures that name no direction are of the mean.", "Branches are counted from the lowest at each wavevector.", "The phonons' mesh has 1,050 wavevectors, and a listed mode's share of the heat is that of all its equivalent wavevectors together. The modes nearest Γ also stand for the longer waves that the mesh misses, so their shares, and those of the lowest frequencies, depend on the mesh.", "Tunnelling between branches is in the conductivity, and is left out of the shares of the heat and of the medians.", "The grains' walls are taken to scatter every phonon. The values by axis within one grain have the bulk crystal's tunnelling.", "An element's sites are numbered in the order in which the structure lists them.", "Wavevectors q are in the reciprocal axes of the conventional cell.", "The values leave out spin–orbit coupling.", "The remaining notes are on the crystal's structure and ground state.", "The gap in r²SCAN+rVV10 is typically 20 to 30% too narrow, by our tests."], "caution": "Some of these results are doubtful; see the notes after them.", "structure": {"cell": {"a": 14.374, "b": 3.793, "c": 9.482, "beta": 97.82}, "sites": [["Sb", "4i", 0.0068, 0, 0.2928], ["Sb", "4i", 0.2461, 0, 0.6832], ["S", "4i", 0.1509, 0, 0.1715], ["S", "4i", 0.3533, 0, 0.5034], ["S", "4i", 0.4301, 0, 0.1468]], "relaxed_in": "r²SCAN+rVV10", "starting_structure": "a guess, made by putting other elements into another crystal's structure, and relaxing or resizing it with learned potentials"}, "values": {"conductivity_W_per_m_K": 2.0, "conductivity_by_axis_W_per_m_K": {"a": 1.1, "b": 4.4, "c": 0.55}, "principal_conductivities_W_per_m_K": [0.52, 1.1, 4.4], "isotopically_pure_conductivity_W_per_m_K": 2.0, "conductivity_in_100_nm_grains_W_per_m_K": 1.6, "conductivity_by_axis_within_one_100_nm_grain_W_per_m_K": {"a": 0.81, "b": 3.7, "c": 0.39}, "frequency_below_which_heat_is_carried_in_100_nm_grains_cm-1": {"50%": 45, "90%": 114}, "percent_of_heat_by_the_lowest_three_branches_in_100_nm_grains": 57, "lattice_thermal_diffusivity_mm2_per_s": 1.3, "isochoric_heat_capacity_MJ_per_m3_K": 1.51, "heat_carriers": {"median_free_path_nm": 17, "median_speed_km_per_s": 1.9, "median_lifetime_ps": 7.3, "percent_of_heat_capacity_that_carries_half_the_heat": 2.2}, "heat_carriers_along_the_best_direction": {"median_speed_km_per_s": 1.9, "median_lifetime_ps": 6.0, "percent_of_heat_capacity_that_carries_half_the_heat": 2.5}, "heat_carriers_along_the_worst_direction": {"median_speed_km_per_s": 0.99, "median_lifetime_ps": 22, "percent_of_heat_capacity_that_carries_half_the_heat": 0.18}, "frequency_below_which_heat_is_carried_cm-1": {"50%": 35, "90%": 100}, "percent_of_heat_by_frequency_cm-1": {"0 to 20": 21, "20 to 40": 32, "40 to 60": 17, "60 to 80": 17, "80 to 100": 4, "100 to 120": 2, "120 to 140": 1, "140 to 160": 2, "over 160": 4}, "percent_of_heat_by_branch": {"1": 24, "2": 19, "3": 21, "4": 4, "5": 5, "6": 3, "7 to 30": 24}, "modes_that_carry_the_most_heat": [{"branch": 3, "at": "q = (0, 1/15, 0)", "equivalent_wavevectors": 2, "frequency_cm-1": 27, "speed_km_per_s": 4.4, "lifetime_ps": 28, "percent_of_heat": 2.1}, {"branch": 3, "at": "q = (0, 0, 1/7)", "equivalent_wavevectors": 2, "frequency_cm-1": 12, "speed_km_per_s": 2.4, "lifetime_ps": 88, "percent_of_heat": 1.6}, {"branch": 3, "at": "q = (0, 1/15, 1/7)", "equivalent_wavevectors": 4, "frequency_cm-1": 29, "speed_km_per_s": 3.9, "lifetime_ps": 17, "percent_of_heat": 1.5}, {"branch": 3, "at": "q = (1/5, 1/15, −1/7)", "equivalent_wavevectors": 4, "frequency_cm-1": 28, "speed_km_per_s": 4.0, "lifetime_ps": 16, "percent_of_heat": 1.4}, {"branch": 3, "at": "q = (1/5, 1/15, 0)", "equivalent_wavevectors": 4, "frequency_cm-1": 29, "speed_km_per_s": 3.9, "lifetime_ps": 15, "percent_of_heat": 1.4}, {"branch": 3, "at": "q = (1/5, 0, 0)", "equivalent_wavevectors": 2, "frequency_cm-1": 12, "speed_km_per_s": 2.5, "lifetime_ps": 56, "percent_of_heat": 1.0}, {"branch": 2, "at": "q = (0, 1/15, 1/7)", "equivalent_wavevectors": 4, "frequency_cm-1": 14, "speed_km_per_s": 2.1, "lifetime_ps": 40, "percent_of_heat": 1.0}, {"branch": 2, "at": "q = (0, 1/15, 0)", "equivalent_wavevectors": 2, "frequency_cm-1": 13, "speed_km_per_s": 2.5, "lifetime_ps": 37, "percent_of_heat": 0.9}], "heat_capacity_weighted_anharmonic_linewidth_percent_of_frequency": 4.5, "cubic_forces_at_classical_thermal_displacements_percent_of_harmonic": 17, "four_phonon_percent_of_heat_carrying_phonons_scattering": 12, "tunnelling_percent_of_conductivity": 9}, "measured": ["Measured on Sb2S3 (Pnma): thermal conductivity 1.3 W/(m K) (300 K)."], "ground_state": {"method": "r²SCAN+rVV10", "program": "dft", "energy_above_hull_meV_per_atom": 41, "magnetic_order": "none"}, "notes_on_the_results": {"notes": ["The direction of the lowest principal value lies 12° from c.", "The conductivity would be 16% higher without four-phonon scattering, and 6% lower in the relaxation-time approximation.", "Our own correction for the longest sound waves, which phono3py's mesh samples poorly, gives 7% of the conductivity.", "Tunnelling isn't calculated again for the mean values without four-phonon scattering, with one isotope of each element and in grains, but is held at 0.18 W/(m K).", "By the fitted force constants, the lowest optical mode at Γ is 40 cm⁻¹, moving the atoms mostly along b, with 97% of its kinetic energy on Sb (97% on Sb2); and the lowest mode of the waves that double the cell, at q = (0, 0, 1/2), is 9 cm⁻¹, moving the atoms mostly along a, with 76% of its kinetic energy on Sb (38% on Sb1 and 38% on Sb2) and 24% on S. Under 40 cm⁻¹ the fit can be off by tens of cm⁻¹, and can hide a weak instability.", "At 300 K its phonons are strongly damped. Heat then also shifts their frequencies, which is left out, and can change the value by a third or more.", "In its harmonic spectrum, by frozen waves, a mode at Γ or on the zone's boundary is too soft, beside the calculation's noise, to be sure of its frequency or that it's real.", "The remaining notes are on the crystal's structure and ground state.", "Started from a learned potential's guess instead, DFT relaxes the crystal into another form, with space group C2/m and 24.91 Å³ per atom, which is 13 meV per atom lower.", "The crystal lies 41 meV per atom above another structure of this formula, one from the Materials Project in space group Pnma."]}, "run_times": {"this_property": ["Drawing of randomly displaced supercells: 1 s on 4 vCPUs (AMD EPYC).", "r²SCAN+rVV10 single point, 146 runs: from 6 s (30 atoms, 2×2×2 k-mesh) to 29 s (50 atoms, 18 k-points) on 16 vCPUs, summing to 31 min.", "r²SCAN DFPT permittivity and Born charges with their ground state (10 atoms, 108 k-points, further k-points of its own for the field's response): 33 s on 16 vCPUs (AMD EPYC).", "phono3py and FourPhonon, phonon Boltzmann transport with three-phonon scattering and randomly sampled four-phonon processes, after a fit of force constants to given forces (10 atoms, 1,050 three-phonon q-points): 4.7 min on 16 vCPUs (AMD EPYC).", "Together these used 9.7 vCPU-hours."]}}